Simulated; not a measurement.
{"formula": "MgTi2O5", "space_group": "Cmcm", "property": "spin–orbit splittings at the band edges", "method": {"name": "r²SCAN with spin–orbit coupling", "program": "dft", "known_error": "In our tests on 11 semiconductors with no atom heavier than tellurium, r²SCAN's split-off energies were typically 5% under the measured ones (in Carrier and Wei, arXiv:cond-mat/0403409), while its gaps are usually too narrow, and its spin splittings have had only one test against measurement (Sakano et al., arXiv:1205.3005)."}, "notes": ["The bands, and so the gap, were made self-consistent with spin–orbit coupling, with no atom moved.", "The crystal has an inversion, which with time reversal keeps every level twofold, so no band's spins are split.", "Coordinates of k are in the reciprocal axes of the conventional cell.", "The remaining notes are on the crystal's structure and ground state.", "In a wide-gap oxide of Ti, V, Nb, Ta, Mo or W, the gap in r²SCAN is typically 0 to 15% below the measured edge of absorption, by our tests."], "values": {"r²SCAN_gap_without_the_coupling_eV": 3.26, "r²SCAN_gap_with_the_coupling_eV": 3.26, "valence_top_at": "Γ", "conduction_bottom_at": "zone-boundary point k = (0, 1, 0)", "valence_spin_splitting_meV": 0, "valence_spin_splitting_coefficient_α_eV_Å": 0, "conduction_spin_splitting_meV": 0, "conduction_spin_splitting_coefficient_α_eV_Å": 0}, "measured": ["Measured: band gap 3.4 eV (pseudobrookite).", "Measured: band gap 3.6 eV (298 K)."], "structure": {"cell": {"a": 3.728, "b": 9.724, "c": 10.015}, "sites": [["Mg", "4c", 0, 0.196, 0.25], ["Ti", "8f", 0, 0.1328, 0.5672], ["O", "4c", 0, 0.7833, 0.25], ["O", "8f", 0, 0.0465, 0.113], ["O", "8f", 0, 0.3137, 0.0623]], "relaxed_in": "r²SCAN", "starting_structure": "a calculated one from the Materials Project"}, "ground_state": {"method": "r²SCAN", "program": "dft", "energy_above_hull_meV_per_atom": 0, "magnetic_order": "none"}, "notes_on_the_results": {"notes": ["Without the coupling, neither edge is a threefold level that lies clear of the other bands, so no split-off energy is given."]}, "run_times": {"this_property": ["r²SCAN+SOC single point with band energies (16 atoms, 48 k-points, with a search for the band edges): 2.4 min on 16 vCPUs (Intel Xeon)."]}}